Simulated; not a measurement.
{"step": "CHCHCHCCCHO* → CCHCHCCCHO* + H*", "face": "Ir(211)", "about": "Part of a network of reactions for the thermal atomic layer deposition of Ir on itself. The slab was cut from the crystal at rev-vdW-DF2's lattice (a = 3.859 Å), and is 8.5 Å thick, with its lowest 50% of atoms held. It has (111) terraces three atoms wide, between (100) steps. In rev-vdW-DF2's tests of this slab with Cl, CO and an adatom, a finer k-mesh than the energies' moved an energy of adsorption by up to 0.008 eV (0.4%), a wider cell (where the site was the same) by 0.009 eV (0.5%), and more held layers by 0.02 eV (1.2%), where the percentages are of those energies' mean size.", "method": "Plane-wave PAW DFT in our DFT code. rev-vdW-DF2 made the structures and vibrations, from starts that learned potentials proposed, and r²SCAN+rVV10, optB88-vdW and RPBE are single points on those structures. optB88-vdW is close kin to rev-vdW-DF2, so their agreement shows little, and RPBE has no dispersion, so it binds large fragments too weakly. A star marks what is adsorbed. Each fragment is alone in its cell on a clean face, where a film that grows is crowded and rough. Energies are electronic, with no zero-point energy unless they say so. The slab is Ir72, with its lowest 36 atoms held, in a cell of 1.09 nm² by 25 Å, with a dipole correction. Its k-mesh is 2×2 shifted for structures and 3×3 shifted for energies, which are extrapolated from a Gaussian smearing of 0.2 eV. Each energy had a search for lower electronic states. rev-vdW-DF2's also tested for a magnet, and the other methods have spin only where it found one. Wavenumbers are with the slab held still, so by the reduced mass the stretch of a bond to one of its atoms is too low, by up to about half where that atom is much the lighter. Reactants and products are each at their lowest found, and apart, from runs that aren't among those timed here. Atoms count as bonded within 1.22 times the sum of their covalent radii plus 0.1 Å, and hollows of different stacking aren't told apart.", "search": "The learned potential PET-MAD began 18 scans and 40 guesses with the bonds half made, and refined the lowest, which it also tried at 24 other places. Another learned potential climbed from 32 copies of the lowest tops. DFT tried 4 of the lowest paths, and a lower one may exist. Moves between sites and conformers are taken to be faster than the step. One calculator jumped between all these structures, which is the likely cause of any warning on its trajectory's energy.", "known_errors": ["Against 15 barriers of small molecules on Ru, Rh, Ir and NiAl, derived from measurements (three are those of functionals that match molecular beams, one of them RPBE), the mean absolute error was 0.41 eV (46% of the mean size) in rev-vdW-DF2, 0.50 (55%) in r²SCAN+rVV10, 0.35 (39%) in optB88-vdW and 0.16 (18%) in RPBE. On average rev-vdW-DF2 put the 7 from the gas 0.56 eV (77%) too low, the 5 splittings on the surface 0.29 eV (31%) too low and the 3 recombinations 0.28 eV (22%) too high. In rev-vdW-DF2, 29 differences between them of over 0.2 eV (0.87 on average) were 58% off, and 86% had the right sign. So rev-vdW-DF2 missed our pass mark (0.2 eV and 25%, with differences under 50% off and 85% right in sign). RPBE met it. Trends between faces are barely tested. No measured case had a halogen, a precursor or a large ligand, or was on Mo or a silicide.", "A random 162 steps were searched again on PET-MAD alone, about three times as hard and from another seed. In rev-vdW-DF2 its top was over 0.1 eV lower (about 14% of a typical barrier) in 24, and that much higher in 11. Only 10 of the lower ones were converged saddles that lead to the products, and those were at most 0.5 eV lower.", "As a test of the program alone, VASP made r²SCAN+rVV10 single points on the same structures for 1099 steps of smaller fragments without spin. Its barriers differed from our DFT code's by a mean 0.004 eV (0.6% of their mean size), and by at most 0.03."], "outcome": "The top is a saddle that was converged on DFT's forces, with a negative curvature along its mode. DFT relaxations from its two sides gave the structures before and after it. Those could stop at 0.05 eV/Å, so either may be a shelf and no true minimum.", "top_above_the_reactants_eV": {"rev-vdW-DF2": 0.6, "r²SCAN+rVV10": 0.53, "optB88-vdW": 0.61, "RPBE": 0.84, "range": "0.31 eV, 48% of their mean size (0.08 eV without RPBE)"}, "reaction_energy_eV": {"rev-vdW-DF2": -0.35, "r²SCAN+rVV10": -0.5, "optB88-vdW": -0.18, "RPBE": 0.07, "range": "0.57 eV, 207% of their mean size (0.32 eV without RPBE)", "signs": "differ, but only by RPBE's"}, "rates": {"about": "By transition-state theory, at kT/h over the highest in free energy of the top and the two sides, with no tunnelling, diffusion or count of equivalent paths. Where two fragments meet, a constant is per site, and is to be multiplied by both coverages. The adsorbate's atoms vibrate harmonically on a rigid slab, with imaginary modes and those under 50 cm⁻¹ raised to that, which understates the entropy of what is loosely bound.", "°C": [200, 300, 400], "forward": {"rev-vdW-DF2_zero_point_change_to_the_top_eV": -0.16, "rev-vdW-DF2_prefactor_over_the_top_at_300_°C_per_s": "1.4e+13", "log10_rate_constant_per_s": {"rev-vdW-DF2": [8.4, 9.3, 9.9], "r²SCAN+rVV10": [9.1, 9.9, 10.4], "optB88-vdW": [8.3, 9.2, 9.9], "RPBE": [5.8, 7.2, 8.1], "range": [3.3, 2.7, 2.3], "range_without_RPBE": [0.8, 0.7, 0.5]}}, "backward": {"rev-vdW-DF2_zero_point_change_to_the_top_eV": -0.01, "rev-vdW-DF2_prefactor_over_the_top_at_300_°C_per_s": "2.2e+13", "log10_rate_constant_per_s": {"rev-vdW-DF2": [3.3, 5.1, 6.4], "r²SCAN+rVV10": [2.3, 4.3, 5.7], "optB88-vdW": [5.0, 6.5, 7.6], "RPBE": [5.2, 6.7, 7.7], "range": [2.9, 2.4, 2.0], "range_without_RPBE": [2.7, 2.2, 1.9]}}}, "in_rev-vdW-DF2": {"apart": {"CHCHCHCCCHO*": "C to 2 Ir (×3); C to 1 Ir (×2); O to 1 Ir", "CCHCHCCCHO*": "C to 3 Ir; C to 1 Ir (×2); C to 2 Ir (×2); O to 1 Ir", "H*": "H to 2 Ir"}, "along_the_path": {"before": {"eV_against_the_top_on_the_structures_mesh": -0.53, "parting_C1–H2_Å": 1.11, "bonded": "C to 2 Ir (×3); O to 1 Ir"}, "top": {"eV_against_the_top_on_the_structures_mesh": 0.0, "parting_C1–H2_Å": 1.52, "bonded": "C to 2 Ir (×3); H to 1 Ir; O to 1 Ir"}, "after": {"eV_against_the_top_on_the_structures_mesh": -0.71, "parting_C1–H2_Å": 2.71, "bonded": "C to 2 Ir (×3); H to 2 Ir; O to 1 Ir"}}, "at_the_top": {"bonds_to_the_slab_Å": {"C1–Ir(s)": [1.95, 2.0], "H2–Ir(s)": [1.69], "C7–Ir(s)": [2.1, 2.2], "C8–Ir(s)": [2.06, 2.17], "O11–Ir(s)": [2.18]}, "own_bonds_Å": {"C1–C3": 1.42, "C3–C5": 1.37, "C5–C7": 1.46, "C7–C8": 1.47, "C8–C9": 1.45, "C9–O11": 1.26}, "bader_charge_e": -0.73, "bader_charges_e": {"C1": -0.29, "C3": 0.01, "C5": -0.01, "C7": -0.18, "C8": -0.23, "C9": 0.82, "O11": -1.04}, "work_function_eV": {"clean": 5.53, "with_it": 4.78}, "d_band_centre_of_the_bonded_atoms_when_clean_eV": -2.07, "largest_move_of_a_slab_atom_Å": 0.16, "wavenumbers_cm-1": "808i 128 144 199 236 290 295 311 355 422 427 475 493 583 607 666 722 777 880 891 965 1091 1110 1158 1220 1312 1358 1438 1445 1871 2931 3055 3093", "structure_Å": "C1 0.00 0.00 1.34; H2 0.55 -1.34 1.81; C3 0.49 1.02 2.20; H4 1.27 0.85 2.94; C5 0.02 2.27 1.86; H6 0.37 3.19 2.34; C7 -0.94 2.31 0.76; C8 -1.96 3.35 0.60; C9 -2.21 4.38 1.58; H10 -2.33 4.09 2.64; O11 -2.30 5.61 1.33; Ir(s) 0.67 -1.37 0.12; Ir(s) -1.51 0.41 0.10; Ir(s) -0.05 2.19 -1.25; Ir(s) -2.17 3.88 -1.38; Ir(s) -3.64 2.11 0.01; Ir(s) -1.85 6.43 -0.64"}}, "run_times": ["a search for a fragment's poses with the learned potential PET-MAD (83 atoms): 651 s on 16 vCPUs (AMD EPYC).", "a search for a step's saddles with the learned potential PET-MAD (83 atoms): 994 s on 16 vCPUs (AMD EPYC).", "rev-vdW-DF2 search for a saddle and its ends in our DFT code, with the learned potential PET-MAD choosing the steps, 2 runs (83 atoms): 468 to 1,287 s each on 16 vCPUs (AMD EPYC, Intel Xeon).", "rev-vdW-DF2 relaxation of a slab in our DFT code (72 atoms): 37 s on 16 vCPUs (AMD EPYC).", "rev-vdW-DF2 single point on a slab in our DFT code, with a search for lower electronic states, 3 runs (72 to 83 atoms): 23 to 498 s each on 16 vCPUs (AMD EPYC, Intel Xeon).", "r²SCAN+rVV10 single point on a slab in our DFT code, with a search for lower electronic states, 2 runs (72 to 83 atoms): 120 to 384 s each on 16 vCPUs (AMD EPYC, Intel Xeon).", "optB88-vdW single point on a slab in our DFT code, with a search for lower electronic states, 2 runs (72 to 83 atoms): 48 to 219 s each on 16 vCPUs (AMD EPYC, Intel Xeon).", "RPBE single point on a slab in our DFT code, with a search for lower electronic states, 2 runs (72 to 83 atoms): 37 to 46 s each on 16 vCPUs (AMD EPYC).", "searches for saddles and their ends with a learned potential, and not DFT (83 atoms): 26 s on one shared H100.", "rev-vdW-DF2 force constants of an adsorbate by finite differences in our DFT code, 2 runs (83 atoms): 563 to 913 s each on 16 vCPUs (AMD EPYC, Intel Xeon)."]}